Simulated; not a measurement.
{"material": "amorphous Al₂Zr₂O₇ on monolayer MoTe₂", "family": "amorphous insulators on monolayer channels", "design": {"channel": "MoTe2", "host": "Zr", "guest": "Al", "share": 0.5, "nitrogen": 0}, "what": "one cell of amorphous Al₂Zr₂O₇", "formula": "Al20Zr20O70", "method": "Quenched from the melt with the learned potential PET-MAD, which also gave the vibrations, and relaxed with its cell in r²SCAN (our DFT code). The gap with vibrations is from one snapshot, so its difference from the gap at rest is noisy. A gap is at Γ. It passes over one filled level for every 20 anions, and up to as many empty ones that are spread over fewer than ten atoms. The optical permittivity is from r²SCAN in VASP.", "check_against_measurements": {"summary": "This method failed its check, against 20 barriers for holes by photoemission on MoS₂ and WS₂ of one or more layers. A change of insulator was 1.31 eV off (root mean square), where 0.5 was allowed and predicting no change gives 1.28. The values were 1.0 eV off, and the worst, one each of TiO₂ and ZnO, 2.5 eV. Three changes of channel on silica were 0.95 eV off, against 0.57. Six conduction edges by internal photoemission were from 0.4 eV too low to 1.4 eV too high. These figures are from before hydrogen was tethered to the anions in the melt. The channel's gap, which the barrier for electrons subtracts, is unchecked, as are the density, the permittivity and the bonds.", "properties": {}}, "caveats": ["By our own rule, a cell is partly crystallised if its cations' strongest Bragg peak is over half a perfect crystal's. Glassy ones have 0.15 to 0.4 of it, and some lie between.", "The hybrid's gaps of these glasses can miss those of real films by about 2 eV either way. Silica's is 9.9 eV against a measured 8.9 (Afanas'ev and Stesmans, 2000)."], "quench_ps": 14.7, "partly_crystallised": false, "density_g_cm3": 4.076, "optical_permittivity_zz": 3.495, "gap_ev": {"r2scan": 4.51, "hse06": 5.62, "dielectric_dependent_pbe0": 6.733, "dielectric_dependent_pbe0_with_vibrations": 6.335}, "cations": {"Al": {"anions_around": 4.4, "median_bond_angstrom": 1.797}, "Zr": {"anions_around": 6.15, "median_bond_angstrom": 2.113}}, "largest_force_left_ev_angstrom": 0.03, "structure_from_learned_potential": {"lattice_angstrom": [[11.257, 0.0, 0.0], [0.0, 11.257, 0.0], [0.0, 0.0, 11.257]], "sites_fractional": [["Al", 0.7936, 0.9108, 0.5723], ["O", 0.6763, 0.4559, 0.4927], ["O", 0.5721, 0.2704, 0.6017], ["Al", 0.8284, 0.47, 0.0856], ["O", 0.922, 0.3531, 0.4664], ["O", 0.0047, 0.4905, 0.2935], ["O", 0.1511, 0.2972, 0.1759], ["Zr", 0.2924, 0.1737, 0.0504], ["O", 0.67, 0.8956, 0.6899], ["O", 0.7027, 0.0253, 0.2253], ["O", 0.9454, 0.2228, 0.2524], ["O", 0.5981, 0.287, 0.1625], ["O", 0.3354, 0.7156, 0.7014], ["O", 0.4838, 0.8986, 0.8116], ["Zr", 0.7727, 0.8624, 0.3009], ["Al", 0.5503, 0.9743, 0.2183], ["Zr", 0.9669, 0.7198, 0.5257], ["O", 0.1618, 0.2682, 0.9622], ["Al", 0.4136, 0.8896, 0.9577], ["Zr", 0.0053, 0.2315, 0.0835], ["O", 0.0511, 0.9274, 0.782], ["Al", 0.1826, 0.2879, 0.6499], ["Al", 0.2437, 0.4284, 0.1705], ["O", 0.2802, 0.7968, 0.9523], ["Zr", 0.7534, 0.2151, 0.2326], ["O", 0.2304, 0.3988, 0.7633], ["O", 0.4718, 0.3432, 0.3832], ["O", 0.6105, 0.5522, 0.1124], ["O", 0.8801, 0.8055, 0.6688], ["Zr", 0.1886, 0.7906, 0.7832], ["Zr", 0.3523, 0.5465, 0.7682], ["O", 0.9446, 0.8556, 0.2132], ["O", 0.1548, 0.3944, 0.5292], ["O", 0.5679, 0.3535, 0.8312], ["Al", 0.448, 0.1786, 0.6118], ["Al", 0.8553, 0.3733, 0.8589], ["O", 0.1864, 0.5304, 0.067], ["Zr", 0.2656, 0.7532, 0.4996], ["O", 0.4429, 0.8224, 0.5309], ["O", 0.6639, 0.1233, 0.8597], ["O", 0.0165, 0.2637, 0.6492], ["Zr", 0.5425, 0.4202, 0.0124], ["Al", 0.255, 0.6787, 0.0614], ["O", 0.3784, 0.6762, 0.1527], ["O", 0.1211, 0.7436, 0.6205], ["Al", 0.288, 0.0681, 0.7883], ["Al", 0.608, 0.3186, 0.458], ["Zr", 0.5464, 0.7139, 0.139], ["Zr", 0.6208, 0.4398, 0.6804], ["O", 0.1695, 0.1486, 0.7365], ["Al", 0.825, 0.1077, 0.9484], ["O", 0.3075, 0.0298, 0.9377], ["O", 0.4483, 0.2335, 0.9861], ["Zr", 0.0157, 0.6609, 0.2468], ["Zr", 0.62, 0.7611, 0.8135], ["Al", 0.5304, 0.2046, 0.8592], ["O", 0.6994, 0.2188, 0.395], ["Zr", 0.2684, 0.0526, 0.3198], ["O", 0.283, 0.9369, 0.704], ["O", 0.9574, 0.3937, 0.0092], ["O", 0.7908, 0.4114, 0.2275], ["O", 0.0986, 0.7055, 0.3984], ["O", 0.9129, 0.5535, 0.5601], ["O", 0.1382, 0.7509, 0.1404], ["O", 0.7334, 0.7886, 0.1306], ["O", 0.4202, 0.5199, 0.9251], ["O", 0.4867, 0.0317, 0.577], ["O", 0.5796, 0.8279, 0.2878], ["O", 0.4215, 0.1485, 0.7632], ["O", 0.4617, 0.0198, 0.34], ["O", 0.8104, 0.2088, 0.0604], ["O", 0.5291, 0.7569, 0.9655], ["Zr", 0.0784, 0.3228, 0.3635], ["O", 0.8917, 0.8722, 0.4521], ["O", 0.9014, 0.2126, 0.8518], ["Zr", 0.0594, 0.9126, 0.0968], ["Zr", 0.3281, 0.4294, 0.4774], ["O", 0.8552, 0.6696, 0.3519], ["O", 0.8957, 0.6113, 0.0963], ["O", 0.7429, 0.4328, 0.9581], ["O", 0.3921, 0.3988, 0.137], ["O", 0.6824, 0.9196, 0.4593], ["O", 0.3312, 0.6036, 0.4549], ["O", 0.974, 0.0595, 0.0228], ["O", 0.5892, 0.6066, 0.7423], ["O", 0.7918, 0.3847, 0.7084], ["O", 0.8313, 0.9827, 0.8546], ["O", 0.248, 0.8993, 0.3974], ["Al", 0.841, 0.7405, 0.0301], ["Al", 0.7199, 0.0293, 0.7506], ["O", 0.2366, 0.4282, 0.3236], ["O", 0.1813, 0.6125, 0.8454], ["O", 0.1853, 0.0368, 0.1548], ["O", 0.4345, 0.4666, 0.6309], ["Al", 0.5265, 0.9303, 0.4521], ["O", 0.1631, 0.167, 0.3963], ["Al", 0.462, 0.2976, 0.2344], ["Al", 0.9345, 0.4046, 0.6263], ["Zr", 0.8329, 0.4858, 0.3896], ["Al", 0.4322, 0.9064, 0.6638], ["O", 0.3201, 0.2522, 0.57], ["O", 0.3668, 0.1764, 0.215], ["O", 0.474, 0.9399, 0.0919], ["O", 0.9816, 0.4485, 0.7876], ["Al", 0.91, 0.8485, 0.8212], ["O", 0.832, 0.0553, 0.6384], ["O", 0.7833, 0.748, 0.8827], ["Zr", 0.9875, 0.1088, 0.7321], ["Zr", 0.1192, 0.4469, 0.9002], ["O", 0.9726, 0.8117, 0.9667]]}, "structure_after_r2scan": {"lattice_angstrom": [[10.986, -0.101, -0.015], [-0.101, 11.178, 0.175], [-0.015, 0.175, 11.562]], "sites_fractional": [["Al", 0.7902, 0.9015, 0.5764], ["O", 0.6765, 0.4538, 0.4909], ["O", 0.5744, 0.2698, 0.5984], ["Al", 0.7753, 0.4933, 0.1009], ["O", 0.9208, 0.3525, 0.4663], ["O", 0.0043, 0.4962, 0.296], ["O", 0.1512, 0.3008, 0.1718], ["Zr", 0.2987, 0.18, 0.0532], ["O", 0.6614, 0.8743, 0.6898], ["O", 0.6998, 0.0225, 0.2333], ["O", 0.9422, 0.2301, 0.246], ["O", 0.6017, 0.2967, 0.1571], ["O", 0.3874, 0.7369, 0.7391], ["O", 0.5011, 0.9204, 0.8279], ["Zr", 0.771, 0.8562, 0.3058], ["Al", 0.5456, 0.967, 0.2304], ["Zr", 0.9765, 0.7214, 0.5375], ["O", 0.1732, 0.268, 0.9601], ["Al", 0.4159, 0.8964, 0.9647], ["Zr", 0.0057, 0.2343, 0.0772], ["O", 0.0549, 0.9179, 0.7859], ["Al", 0.1834, 0.2877, 0.6479], ["Al", 0.243, 0.4346, 0.1649], ["O", 0.2745, 0.8019, 0.9571], ["Zr", 0.7525, 0.2132, 0.2293], ["O", 0.2364, 0.3974, 0.7541], ["O", 0.4735, 0.3471, 0.3776], ["O", 0.6218, 0.5532, 0.103], ["O", 0.8847, 0.7996, 0.6755], ["Zr", 0.1978, 0.7945, 0.7839], ["Zr", 0.3693, 0.5506, 0.7613], ["O", 0.9449, 0.8639, 0.2166], ["O", 0.1556, 0.3937, 0.523], ["O", 0.5695, 0.3527, 0.8246], ["Al", 0.4472, 0.1776, 0.6175], ["Al", 0.8625, 0.378, 0.8622], ["O", 0.1879, 0.5336, 0.0552], ["Zr", 0.2639, 0.759, 0.4703], ["O", 0.4243, 0.8368, 0.5355], ["O", 0.6662, 0.1194, 0.8561], ["O", 0.013, 0.2612, 0.647], ["Zr", 0.5426, 0.4111, 0.9994], ["Al", 0.2525, 0.6826, 0.0656], ["O", 0.3756, 0.6646, 0.1576], ["O", 0.147, 0.7529, 0.6128], ["Al", 0.2867, 0.0728, 0.7993], ["Al", 0.6087, 0.3146, 0.4555], ["Zr", 0.546, 0.7161, 0.1407], ["Zr", 0.6234, 0.4378, 0.6724], ["O", 0.1654, 0.1482, 0.741], ["Al", 0.8204, 0.1048, 0.9431], ["O", 0.3124, 0.0348, 0.9454], ["O", 0.4632, 0.231, 0.985], ["Zr", 0.0061, 0.6669, 0.2475], ["Zr", 0.6042, 0.7503, 0.8218], ["Al", 0.5343, 0.2026, 0.8561], ["O", 0.6891, 0.2127, 0.3864], ["Zr", 0.2657, 0.0612, 0.3144], ["O", 0.2902, 0.9439, 0.7183], ["O", 0.9711, 0.3873, 0.989], ["O", 0.7831, 0.4158, 0.2364], ["O", 0.0909, 0.7039, 0.3993], ["O", 0.9147, 0.5541, 0.5571], ["O", 0.1355, 0.751, 0.1441], ["O", 0.7313, 0.7944, 0.1286], ["O", 0.4143, 0.5088, 0.9204], ["O", 0.5, 0.0325, 0.5972], ["O", 0.5797, 0.8161, 0.287], ["O", 0.4178, 0.1585, 0.7654], ["O", 0.4612, 0.0167, 0.3501], ["O", 0.8068, 0.197, 0.0593], ["O", 0.5172, 0.7548, 0.9712], ["Zr", 0.0749, 0.325, 0.358], ["O", 0.892, 0.8641, 0.4603], ["O", 0.8988, 0.2124, 0.8484], ["Zr", 0.0598, 0.9169, 0.0954], ["Zr", 0.3297, 0.4309, 0.4713], ["O", 0.8401, 0.6715, 0.3437], ["O", 0.8854, 0.6109, 0.1011], ["O", 0.7435, 0.4289, 0.9629], ["O", 0.3895, 0.3915, 0.1273], ["O", 0.6786, 0.911, 0.4626], ["O", 0.3372, 0.6073, 0.4504], ["O", 0.9761, 0.0599, 0.0148], ["O", 0.5822, 0.5913, 0.7538], ["O", 0.7942, 0.3875, 0.7121], ["O", 0.8283, 0.9774, 0.8524], ["O", 0.239, 0.8956, 0.3607], ["Al", 0.8341, 0.741, 0.03], ["Al", 0.7039, 0.0132, 0.7532], ["O", 0.2404, 0.4308, 0.3162], ["O", 0.1941, 0.6145, 0.8237], ["O", 0.1828, 0.0491, 0.1515], ["O", 0.4367, 0.4697, 0.621], ["Al", 0.5247, 0.9449, 0.4717], ["O", 0.1577, 0.1676, 0.3928], ["Al", 0.4666, 0.3038, 0.2332], ["Al", 0.9363, 0.4047, 0.6258], ["Zr", 0.8314, 0.4872, 0.3899], ["Al", 0.4373, 0.8949, 0.6814], ["O", 0.319, 0.2476, 0.5666], ["O", 0.3782, 0.174, 0.2138], ["O", 0.472, 0.9277, 0.1046], ["O", 0.9903, 0.4507, 0.7787], ["Al", 0.9084, 0.8424, 0.8259], ["O", 0.8209, 0.0453, 0.6427], ["O", 0.7753, 0.7418, 0.8859], ["Zr", 0.9802, 0.1076, 0.7339], ["Zr", 0.1306, 0.445, 0.891], ["O", 0.9686, 0.8128, 0.9728]]}, "run_times": ["r²SCAN and HSE06 on the channel in our DFT code, 2 runs (3 to 12 atoms): 17 to 235 s each on 16 vCPUs (AMD EPYC, Intel Xeon).", "melt, quench and vibrations of the glass with PET-MAD, 6 runs (110 atoms): 1,083 to 4,447 s each on 4 vCPUs (AMD EPYC, Intel Xeon).", "r²SCAN relaxation of the glass in our DFT code, 6 runs (110 atoms): 102 to 348 s each on 16 vCPUs (AMD EPYC, Intel Xeon).", "levels of the glass in our DFT code, once with HSE06 and twice with dielectric-dependent PBE0, 6 runs (110 atoms): 188 to 1,112 s each on 16 vCPUs (AMD EPYC, Intel Xeon).", "melt and quench of the film with PET-MAD, 16 runs (166 atoms): 1,392 to 5,990 s each on 4 vCPUs (AMD EPYC, Intel Xeon).", "relaxation of the sheet on the film with PET-MAD and D3, 16 runs (202 atoms): 452 to 1,607 s each on 4 vCPUs (AMD EPYC).", "r²SCAN+rVV10 relaxation of the stack in our DFT code, 16 runs (202 atoms): 108 to 509 s each on 16 vCPUs (AMD EPYC, Intel Xeon)."]}